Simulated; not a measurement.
{"formula": "Hf4ZnGe", "space_group": "P4/mcc", "property": "relaxed structure and formation energy", "method": {"name": "r²SCAN", "program": "dft", "known_error": "On alloys and other crystals with few anions or none in our tests, it missed measured formation enthalpies by 0.05 eV per atom and volumes by 1.5% on average. Its competing phases and elements may have used any of our builds. Put on one zero, their energies agreed within 0.13 meV per atom in nine of ten, but about one magnetic run in fifty ended in another state."}, "notes": ["A learned potential took the relaxation's first steps, and DFT finished it. No distortion of lower symmetry was looked for, except any that an order of spins or orbitals brings, so the crystal may be unstable against one.", "The values with spin–orbit coupling rest on a further run, with no atom moved. All the others leave it out.", "The hull is built from a list of measured and predicted phases of these elements, in the same method. Most of those were relaxed by a learned potential and then loosely by DFT, which in a few left the potential's cell as it was.", "In our tests the cohesive energies of 22 transition metals missed by 0.4 eV per atom on average, and a compound carries its elements' errors in proportion.", "The states at the Fermi level are averaged over about 0.1 eV.", "The formation energy is relative to hcp Hf, hcp Zn and diamond Ge.", "Our list of phases has no other structure of this formula, so none was compared."], "values": {"formation_energy_eV_per_atom": -0.419, "energy_above_hull_meV_per_atom": 41, "cohesive_energy_eV_per_atom": 5.55, "band_gap_eV": 0.0, "states_at_fermi_level_per_eV_per_atom": 0.87, "unenhanced_sommerfeld_coefficient_mJ_per_K2_per_mol_of_atoms": 2.04, "density_g_per_cm3": 12.23, "volume_Å3_per_atom": 19.28, "magnetic_order": "none", "formation_energy_with_spin_orbit_eV_per_atom": -0.419, "band_gap_with_spin_orbit_eV": 0.0, "states_at_fermi_level_with_spin_orbit_per_eV_per_atom": 0.89, "dimensions_of_bonding": 3, "is_polar": false, "nearest_neighbours_Å": {"Ge–Ge": 2.62, "Zn–Zn": 2.62, "Hf–Ge": 2.84}, "neighbours": {"Hf": "2 Ge at 2.84 Å, 2 Zn at 2.84 Å and 11 Hf at 2.89 to 3.57 Å", "Zn": "2 Zn at 2.62 Å and 8 Hf at 2.84 Å", "Ge": "2 Ge at 2.62 Å and 8 Hf at 2.84 Å"}, "lowest_mixture_of_other_formulas": [{"formula": "Hf2Ge", "space_group": "I4/mcm", "share_of_atoms": 0.5, "formation_energy_eV_per_atom": -0.718, "structure_is_from": "the Materials Project"}, {"formula": "Hf2Zn", "space_group": "I4/mmm", "share_of_atoms": 0.5, "formation_energy_eV_per_atom": -0.202, "structure_is_from": "the Materials Project"}], "energy_above_that_mixture_meV_per_atom": 41}, "structure": {"cell": {"a": 6.647, "c": 5.237}, "sites": [["Hf", "8m", 0.154, 0.3469, 0], ["Zn", "2a", 0, 0, 0.25], ["Ge", "2c", 0.5, 0.5, 0.25]], "relaxed_in": "r²SCAN", "before_relaxation": {"source": "a calculated one from the Alexandria database", "space_group": "P4/mcc", "cell": {"a": 6.687, "c": 5.243}, "sites": [["Hf", "8m", 0.1532, 0.3471, 0], ["Zn", "2a", 0, 0, 0.25], ["Ge", "2c", 0.5, 0.5, 0.25]]}}, "notes_on_the_results": {"notes": ["No lower state came from starting with parallel or opposed spins."]}, "run_times": {"relaxation_and_ground_state": ["The learned potential PET-MAD, first guess at the structure, which DFT may not use (12 atoms): 9 s on 4 vCPUs (AMD EPYC).", "r²SCAN single point, 16 runs (12 atoms): from 21 s (144 k-points, light settings) to 1.9 min (144 k-points, spin-polarised, light settings) on 4 vCPUs (Intel Xeon), summing to 15 min.", "r²SCAN single point, 2 runs (24 atoms, 72 k-points, spin-polarised, light settings): 15 to 21 s each on 16 vCPUs (Intel Xeon).", "r²SCAN relaxation (12 atoms, 160 k-points, 6 steps): 19 s on 16 vCPUs (Intel Xeon).", "r²SCAN single point with band energies (12 atoms, 180 k-points, bands at 118 k-points): 17 s on 16 vCPUs (Intel Xeon).", "r²SCAN single point with density of states (12 atoms, 108 k-points, 864-point k-mesh for the density of states): 22 s on 16 vCPUs (Intel Xeon).", "r²SCAN+SOC single point with density of states (12 atoms, 108 k-points, 864-point k-mesh for the density of states): 89 s on 16 vCPUs (Intel Xeon).", "Together these used 1.8 vCPU-hours."]}}